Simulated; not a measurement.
{"formula": "La3CoGaS7", "space_group": "P6_3", "property": "phonon spectrum", "method": {"name": "harmonic phonons by finite displacements in r²SCAN", "program": "The DFT code for the forces and phonopy 4.13 for the interpolation, with our own scripts for the force constants and sums", "known_error": "In our tests of r²SCAN on magnetic insulators, mostly with a U, the highest optical frequency at Γ, without any longitudinal shift, was typically 1% from the measured one and at worst 35% (17 crystals), and the entropy, which lacks the spins' part, up to 22% too low (4)."}, "notes": ["The force constants are from frozen waves at 8 distinct wavevectors, on a superlattice that is at least 12 Å across.", "Its magnetic state has less symmetry than its space group, as has any distortion that comes with it, which can split modes, and where it makes two kinds of one named point, the softer is listed.", "The LO–TO splitting is from Born charges and ε∞ found by perturbation theory with PBEsol+U, on the crystal as relaxed in PBEsol+U, with a U of 3.32 eV on Co, so the longitudinal modes and the highest frequency are less sure than the rest.", "The optical frequencies at Γ are without the shift of the longitudinal modes.", "The sums over the modes are given whether or not the crystal survives to each temperature, and leave out anharmonicity, thermal expansion and the spins' part.", "An instability between the calculated wavevectors could be missed, as could a weak one to a uniform strain.", "The Debye temperature is that of a Debye spectrum with the same mean frequency, and can lie far from the usual one, which rests on the sound waves.", "The dispersion's lines are in the reciprocal axes of the conventional cell, and run from Γ up to the wave that doubles the primitive cell. A point with * is interpolated, which is least sure for the lowest branches, and can make a real mode imaginary. At ζ = 0 the longitudinal modes have their shift for that direction. The moments make some equivalent directions unlike. Each line is only one of those, and its indices don't say which.", "The remaining notes are on the crystal's structure and ground state.", "r²SCAN can choose the wrong magnetic order, or give one to a crystal that really has none."], "caution": "The crystal's structure or ground state is in some doubt; see the notes after the results.", "values": {"has_imaginary_modes": false, "highest_frequency_cm-1": 388, "optical_frequencies_at_gamma_cm-1": [50, 71, 72, 73, 74, 75, 79, 80, 80, 85, 94, 95, 100, 100, 109, 111, 113, 116, 125, 126, 127, 128, 135, 137, 144, 149, 150, 156, 162, 168, 168, 173, 179, 187, 189, 190, 192, 196, 202, 203, 212, 214, 218, 218, 220, 220, 223, 231, 233, 246, 247, 250, 251, 252, 257, 262, 267, 280, 284, 290, 291, 333, 334, 341, 343, 344, 346, 378, 379], "highest_longitudinal_frequency_at_gamma_cm-1": 388, "frequencies_at_zone_boundary_cm-1": {"M": [40, 44, 47, 48, 66, 68, 71, 74, 77, 80, 83, 84, 88, 90, 92, 96, 98, 100, 113, 113, 117, 122, 123, 130, 130, 136, 143, 145, 150, 151, 152, 157, 164, 167, 180, 184, 184, 187, 187, 193, 202, 203, 209, 211, 213, 217, 220, 222, 223, 226, 230, 240, 240, 248, 249, 255, 256, 261, 262, 285, 286, 288, 292, 297, 335, 341, 342, 344, 349, 352, 378, 379], "A": [48, 48, 53, 53, 66, 66, 68, 68, 72, 72, 92, 92, 95, 95, 97, 97, 108, 108, 111, 111, 115, 115, 123, 123, 124, 124, 130, 130, 166, 166, 169, 169, 174, 174, 183, 183, 186, 186, 191, 191, 192, 192, 198, 198, 214, 214, 221, 221, 223, 223, 240, 240, 248, 248, 253, 253, 254, 254, 267, 267, 284, 284, 291, 291, 336, 336, 340, 340, 342, 342, 385, 385], "L": [50, 50, 56, 56, 66, 66, 71, 71, 79, 79, 82, 82, 89, 89, 102, 102, 109, 109, 112, 112, 118, 118, 121, 121, 126, 126, 132, 132, 161, 161, 169, 169, 179, 179, 183, 183, 184, 184, 189, 189, 192, 192, 199, 199, 209, 209, 221, 221, 224, 224, 237, 237, 247, 247, 250, 250, 254, 254, 270, 270, 288, 288, 291, 291, 338, 338, 339, 339, 344, 344, 385, 385]}, "dispersion_cm-1": {"(ζ, 0, 0)": {"ζ = 0": [0, 0, 0, 50, 71, 72, 73, 74, 75, 79, 80, 80, 85, 94, 95, 100, 100, 109, 111, 113, 116, 125, 126, 127, 133, 137, 137, 144, 149, 150, 158, 162, 168, 168, 173, 179, 189, 190, 192, 196, 200, 203, 211, 212, 214, 218, 219, 220, 223, 224, 232, 233, 246, 247, 250, 251, 257, 262, 267, 280, 284, 287, 291, 294, 333, 341, 343, 344, 346, 349, 378, 379], "ζ = 1/4*": [25, 26, 41, 53, 64, 68, 70, 74, 76, 78, 79, 83, 86, 93, 96, 98, 99, 109, 110, 113, 115, 123, 124, 128, 134, 136, 141, 143, 149, 150, 155, 161, 167, 169, 175, 180, 186, 191, 191, 195, 201, 203, 207, 212, 213, 216, 219, 222, 224, 226, 228, 236, 245, 247, 249, 253, 258, 262, 266, 282, 286, 289, 291, 294, 333, 341, 342, 344, 348, 351, 378, 379], "ζ = 1/2": [40, 44, 47, 49, 66, 66, 71, 73, 77, 81, 82, 84, 89, 90, 93, 96, 97, 103, 111, 113, 114, 121, 122, 129, 133, 137, 143, 145, 148, 151, 154, 155, 167, 174, 176, 182, 183, 189, 193, 193, 202, 204, 205, 210, 214, 216, 217, 224, 224, 226, 226, 240, 243, 247, 248, 254, 257, 261, 266, 283, 288, 291, 291, 295, 334, 341, 342, 344, 349, 352, 378, 379]}, "(ζ, ζ, 0)": {"ζ = 0": [0, 0, 0, 50, 71, 72, 73, 74, 75, 79, 80, 80, 85, 94, 95, 100, 100, 109, 111, 113, 116, 125, 126, 127, 133, 137, 137, 144, 149, 151, 158, 162, 168, 168, 173, 179, 189, 190, 192, 193, 199, 202, 212, 214, 216, 218, 218, 220, 223, 224, 232, 233, 246, 247, 250, 251, 256, 262, 267, 280, 284, 287, 290, 295, 333, 341, 343, 344, 346, 349, 378, 379], "ζ = 1/3*": [42, 51, 53, 53, 58, 59, 71, 74, 74, 82, 83, 85, 89, 94, 95, 97, 100, 101, 103, 115, 116, 119, 124, 127, 134, 135, 142, 148, 149, 149, 153, 154, 163, 172, 178, 184, 185, 186, 193, 194, 201, 202, 208, 210, 213, 216, 221, 222, 223, 224, 228, 242, 243, 246, 251, 254, 255, 261, 262, 285, 288, 290, 291, 294, 334, 341, 341, 348, 349, 350, 378, 379], "ζ = 1/2": [41, 43, 47, 48, 66, 67, 71, 73, 78, 81, 83, 84, 89, 89, 92, 97, 98, 99, 112, 115, 116, 121, 125, 129, 129, 136, 143, 145, 150, 151, 152, 157, 163, 168, 180, 184, 185, 187, 189, 194, 200, 202, 209, 211, 212, 217, 219, 223, 224, 225, 231, 239, 244, 246, 248, 251, 257, 261, 264, 283, 288, 290, 290, 298, 334, 341, 342, 345, 349, 352, 378, 379]}, "(0, 0, ζ)": {"ζ = 0": [0, 0, 0, 52, 71, 72, 73, 74, 77, 79, 80, 80, 85, 94, 95, 100, 100, 109, 111, 114, 116, 125, 126, 127, 128, 135, 138, 149, 150, 156, 161, 168, 168, 173, 179, 183, 187, 189, 190, 196, 197, 202, 203, 212, 214, 218, 218, 220, 220, 225, 231, 246, 247, 250, 251, 252, 252, 257, 267, 274, 281, 284, 290, 291, 333, 334, 342, 343, 344, 346, 379, 388], "ζ = 1/4*": [35, 36, 57, 57, 59, 61, 64, 66, 78, 80, 82, 84, 92, 94, 95, 97, 99, 109, 111, 116, 116, 125, 125, 126, 128, 131, 133, 146, 155, 160, 161, 164, 167, 177, 180, 187, 188, 188, 192, 193, 198, 199, 203, 204, 206, 213, 213, 224, 226, 228, 231, 246, 247, 250, 250, 252, 252, 257, 268, 270, 282, 288, 290, 290, 333, 336, 341, 342, 343, 344, 382, 387], "ζ = 1/2": [48, 48, 53, 53, 66, 66, 68, 68, 72, 72, 92, 92, 95, 95, 97, 97, 108, 108, 111, 111, 115, 115, 123, 123, 124, 124, 130, 130, 166, 166, 169, 169, 174, 174, 183, 183, 186, 186, 191, 191, 192, 192, 198, 198, 214, 214, 221, 221, 223, 223, 240, 240, 248, 248, 253, 253, 254, 254, 267, 267, 284, 284, 291, 291, 336, 336, 340, 340, 342, 342, 385, 385]}}, "density_of_states": {"bin_width_cm-1": 20, "percent_of_modes": [0, 1, 5, 8, 9, 7, 8, 5, 6, 10, 7, 6, 9, 3, 6, 0, 3, 5, 1, 2]}, "mean_frequency_cm-1": 185, "mean_frequency_by_element_cm-1": {"La": 105, "Co": 133, "Ga": 187, "S": 227}, "debye_temperature_of_the_mean_frequency_K": 355, "widest_gap_cm-1": 34, "branch_groups": [{"branches": 64, "range_cm-1": [0, 299], "kinetic_energy_percent": {"S": 56, "La": 28}}, {"branches": 6, "range_cm-1": [333, 352], "kinetic_energy_percent": {"S": 81, "Ga": 18}}, {"branches": 2, "range_cm-1": [378, 388], "kinetic_energy_percent": {"S": 76, "Ga": 23}}], "zero_point_energy_meV_per_atom": 34.4, "vibrational_free_energy_meV_per_atom": {"50 K": 34, "100 K": 30, "200 K": 12, "298 K": -16, "600 K": -146, "1000 K": -377}, "vibrational_entropy_J_per_K_mol_atoms": {"50 K": 3.5, "100 K": 10.8, "200 K": 23.4, "298 K": 32.2, "600 K": 48.9, "1000 K": 61.5}, "isochoric_heat_capacity_J_per_K_mol_atoms": {"50 K": 6.7, "100 K": 14.6, "200 K": 21.1, "298 K": 23.1, "600 K": 24.4, "1000 K": 24.8}, "isochoric_specific_heat_at_298_K_J_per_g_K": 0.359, "mean_on_site_force_constant_N_per_m": {"La": 112, "Co": 69, "Ga": 192, "S": 108}, "rms_displacement_along_one_axis_at_298_K_Å": {"La": 0.095, "Co": 0.104, "Ga": 0.094, "S": 0.097}, "rms_displacement_along_one_axis_at_0_K_Å": {"La": 0.038, "Co": 0.049, "Ga": 0.043, "S": 0.053}, "rms_displacement_by_axis_at_298_K_Å": {"La": {"c": 0.105, "perpendicular to c": 0.09}, "Co": {"c": 0.105, "perpendicular to c": 0.103}, "Ga": {"c": 0.082, "perpendicular to c": 0.099}, "S": {"c": 0.1, "perpendicular to c": 0.096}}}, "structure": {"cell": {"a": 10.185, "c": 6.088}, "sites": [["La", "6c", 0.143, 0.3736, 0], ["Co", "2a", 0, 0, 0.2938], ["Ga", "2b", "1/3", "2/3", 0.4202], ["S", "2b", "1/3", "2/3", 0.7873], ["S", "6c", 0.0882, 0.2261, 0.553], ["S", "6c", 0.098, 0.5788, 0.2744]], "relaxed_in": "r²SCAN", "starting_structure": "a measured one from the Crystallography Open Database"}, "ground_state": {"method": "r²SCAN", "program": "dft", "energy_above_hull_meV_per_atom": 3, "magnetic_order": "antiferromagnetic", "kind_of_order_is_decided_in_this_method": false}, "notes_on_the_results": {"notes": ["The zone's boundary is listed only where a wave doubles the cell. The softest mode there has 72% of its kinetic energy on La and 20% on S, and moves the atoms mostly perpendicular to c. La moves furthest.", "The forces are those of its calculated antiferromagnetic order at 0 K.", "The remaining notes are on the crystal's structure and ground state.", "The magnetic order is undecided, since the states that were compared may fill their orbitals differently.", "In its magnetic order, a distortion shifts atoms by up to 0.04 Å, which is averaged out in the structure that is given.", "Without a U, the gap in r²SCAN of a compound with moments on an open d shell can be several times too narrow."]}, "run_times": {"this_property": ["r²SCAN single point, 325 runs (spin-polarised): from 1.7 min (48 atoms, 32 k-points) to 8.5 min (96 atoms, 16 k-points) on 16 vCPUs (AMD EPYC), summing to 23 h.", "PBEsol+U single point, 3 runs (48 atoms, spin-polarised): from 36 s (12 k-points) to 1.7 min (48 k-points) on 16 vCPUs (AMD EPYC), summing to 3.1 min.", "PBEsol+U search for the lowest filling of the orbitals (48 atoms, 4 k-points, spin-polarised, light settings): 2.9 min on 16 vCPUs (AMD EPYC).", "PBEsol+U relaxation (48 atoms, 12 k-points, spin-polarised, 6 steps): 69 s on 16 vCPUs (AMD EPYC).", "PBEsol+U single point with band energies, 2 runs (48 atoms, 48 k-points, spin-polarised): 2.0 min (bands at 21 k-points) and 3.5 min (bands at 46 k-points) on 16 vCPUs (AMD EPYC).", "PBEsol+U DFPT permittivity and Born charges with their ground state (48 atoms, 24 k-points, 64-point k-mesh for the field's response in a reduced basis, spin-polarised): 27 min on 32 vCPUs (AMD EPYC).", "phonopy, phonon spectrum and thermal properties from given force constants (24 atoms): 5 s on 4 vCPUs (AMD EPYC).", "phonopy, phonon density of states from given force constants (24 atoms): 3 s on 4 vCPUs (AMD EPYC).", "phonopy, phonon dispersion from given force constants (24 atoms): 2 s on 4 vCPUs (AMD EPYC).", "Together these used 388 vCPU-hours."]}}